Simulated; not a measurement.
{"material": "A free film of wurtzite (P6₃mc) ZnO with (11-20) faces, 3 layers of cations thick, at its crystal's own lattice, bare", "series": ["A free film of wurtzite (P6₃mc) ZnO with (11-20) faces, at its crystal's own lattice, bare. What changes is the thickness.", "A free film of a compound in the phase wurtzite (P6₃mc) with (11-20) faces, 3 layers of cations thick, at its crystal's own lattice, bare. What changes is the compound."], "method": "Plane-wave PAW DFT in VASP 6.6.1, with static nuclei and a 600 eV cutoff, on a neutral periodic film of Zn6O6 with 14 Å of vacuum and a dipole correction. It was cut from the crystal's r²SCAN+rVV10 structure (indexed on a cell of 3.231, 3.231 and 5.200 Å at 90.0°, 90.0° and 120.0°), with a face of 5.200 × 5.596 Å at 90.0°. Energies are on a 2×3 k-mesh that is shifted off Γ. Levels are on a 4×4 one with Γ, which can miss a band's edge, and so are HSE06's energies, as differences from r²SCAN+rVV10's. One-shot HSE06 is HSE06's energy and levels on r²SCAN+rVV10's orbitals, without self-consistency. There is no vibrational energy, substrate or electrode. The learned potential PET-MAD, with an electrostatic term of ours, relaxed 183 arrangements of a face on 1 cut between the layers of cations, with the inside held, and then 10 whole films. With its steps, r²SCAN+rVV10 relaxed 1 structure. No larger cell was searched, and no other phase unless the film fell into it. Every atom was free, with no symmetry. The other functionals' values are single points on that structure and on its crystal's. By our own marks, a film keeps its phase if at most a twentieth of its middle layers' bonds break, as few are new, and as vectors they lie within 0.28 Å of the crystal's on average. A bond that moves by over 1.2 Å counts as broken.", "known_errors": ["r²SCAN+rVV10's bare surface energies, as means over Wulff shapes, against 17 measured on oxides, nearly all by calorimetry on powders: 28% off on average (our mark is 25%), and 7 are too large in size; the changes between them are 79% off (mark 50%), and 37 of 49 go the right way. This missed our marks. The measurements disagree too: monoclinic ZrO2 has 3.45 J/m² by its heat of solution (Radha et al., 2009), and 1.93 by that of adsorbing water (Drazin and Castro, 2015).", "r²SCAN+rVV10's shifts of the outer atoms, against 18 from diffraction on TiO2, Al2O3, MgO and ZnO: 64% off on average (our mark is 40%), and 12 are too large in size; 16 of 18 have the right sign. This missed our marks.", "The crystals' ionisation energies in HSE06, one-shot or self-consistent, against 9 from photoemission on oxides and GaN: 7% off on average (our mark is 10%), and 3 are too large in size; the changes between them are 71% off (mark 50%), and 24 of 27 go the right way. This missed our marks.", "A search with twice the effort, from another seed, found a lower form, by over 0.02 J/m², in 0 of 40 bare films that keep their phase. The largest gain was 0.00 J/m², or 0% of their mean surface energy.", "The records give the forms so found, but a film with no such start may have missed as much.", "In PBEsol, Quantum ESPRESSO's energies for each area differ from VASP's by 1.1% on average, in 82 of our bare films.", "On average over the 27 of our bare ZnO films that had both, one-shot HSE06 differs from self-consistent HSE06 by 0.4% in the energy for each area, +0.32 eV (+5.0%) in the ionisation energy and +0.09 eV (+3.4%) in the gap."], "thickness_at_the_crystal's_density_nm": 0.48, "r²SCAN+rVV10_phase": "Of the 8 bonds that its middle has as cut, it has broken 0, and it has made 0 new. As vectors they lie 0.18 Å from the crystal's. The coordination there is 4.0. So it keeps its phase.", "energies": {"about": "The film's energy over that of its crystal, for the area of its two faces, so it's their mean.", "surface_energy_J_per_m2": {"r²SCAN+rVV10": 1.377, "r²SCAN": 1.208, "PBEsol": 1.09, "LDA": 1.267, "one-shot HSE06": 1.081, "HSE06": 1.079, "spread_as_percent_of_the_main_value": 22}, "the_compound's_usual_phase": "wurtzite (P6₃mc)", "the_film's_energy_over_that_phase's_crystal_meV_per_cation": {"r²SCAN+rVV10": 833.7, "r²SCAN": 731.4, "PBEsol": 659.8, "LDA": 766.8, "one-shot HSE06": 654.6, "HSE06": 653.1}}, "r²SCAN+rVV10_stress": {"about": "The film's stress beyond its crystal's, as the mean of its two faces. It's positive where a face would shrink, and x is along the cell's first axis.", "surface_stress_N_per_m": {"xx": -0.57, "yy": 0.05, "xy": 0.0}}, "r²SCAN+rVV10_polarisation": {"cations'_mean_shift_against_the_anions_along_x_y_and_the_normal_A": {"in_the_crystal": [0.624, 0.0, 0.0], "in_the_film's_middle": [0.622, 0.0, 0.0]}, "about_that_shift": "The film's is the crystal's, plus the mean change in each middle cation's offset from the centre of the 5 anions that are its nearest in the unstrained crystal.", "that_shift_in_the_middle_along_the_crystal's_as_percent_of_it": 100}, "levels_eV": {"the_top's_vacuum_over_the_bottom's": {"r²SCAN+rVV10": 0.0, "r²SCAN": 0.0, "PBEsol": 0.0, "LDA": 0.0, "HSE06": 0.0}, "about_the_edges": "Against the vacuum beside each face. The film's own edges are its last filled and first empty levels, wherever in the film they lie. The crystal's edges are those of the bulk, placed by the mean potential at the middle layers' cations, so they leave out surface states and confinement.", "the_film's_own_edges": {"r²SCAN+rVV10": {"top": {"ionisation_energy": 6.15, "electron_affinity": 4.19}, "bottom": {"ionisation_energy": 6.14, "electron_affinity": 4.19}, "gap": 1.95}, "one-shot HSE06": {"top": {"ionisation_energy": 7.18, "electron_affinity": 3.91}, "bottom": {"ionisation_energy": 7.18, "electron_affinity": 3.91}, "gap": 3.28}, "HSE06": {"top": {"ionisation_energy": 6.9, "electron_affinity": 3.71}, "bottom": {"ionisation_energy": 6.9, "electron_affinity": 3.71}, "gap": 3.19}}, "the_crystal's_edges": {"r²SCAN+rVV10": {"top": {"ionisation_energy": 5.91, "electron_affinity": 4.73}, "bottom": {"ionisation_energy": 5.91, "electron_affinity": 4.72}, "gap": 1.19}, "one-shot HSE06": {"top": {"ionisation_energy": 6.97, "electron_affinity": 4.39}, "bottom": {"ionisation_energy": 6.97, "electron_affinity": 4.39}, "gap": 2.58}, "HSE06": {"top": {"ionisation_energy": 6.67, "electron_affinity": 4.14}, "bottom": {"ionisation_energy": 6.66, "electron_affinity": 4.14}, "gap": 2.52}}}, "r²SCAN+rVV10_structure": {"about": "Coordinations are Hoppe's effective ones, with their weighted bond lengths. An anion's charge is Bader's, with its hydrogens'. A face's anions are those down to 1.2 Å under its outer layer of cations.", "space_group_within_0.05_A": "Pmc2_1", "its_cut_leaves_two_like_faces": true, "the_crystal": {"coordination": 4.0, "bond_A": 1.969, "bader_charge_e": 1.27, "anions": ["2 O on 4 cations at 1.97 Å, -1.27 e"]}, "layers_of_cations_from_the_top": {"coordination": [2.9, 4.0, 2.9], "bond_A": [1.895, 1.97, 1.895], "bader_charge_e": [1.21, 1.27, 1.21]}, "spacings_between_them_A": [1.431, 1.431], "their_changes_from_the_crystal's_percent": [-11.4, -11.4], "each_face's_anions_and_any_foreign_ones_inside": {"top": ["2 O on 3 cations at 1.90 Å, -1.22 e"], "bottom": ["2 O on 3 cations at 1.90 Å, -1.22 e"]}, "cell_A": [[5.2, 0.0, 0.0], [0.0, 5.596, 0.0], [0.0, 0.0, 17.2]], "fractional_positions": {"O": "0.3710 0.3218 0.5943; 0.8710 0.6795 0.5943; 0.3706 0.8235 0.5000; 0.8706 0.1779 0.5000; 0.3710 0.3219 0.4058; 0.8710 0.6795 0.4057", "Zn": "0.0197 0.3759 0.5832; 0.5196 0.6254 0.5832; 0.4904 0.1549 0.5000; 0.9903 0.8464 0.5000; 0.5197 0.6255 0.4168; 0.0197 0.3759 0.4168"}}, "run_times": ["a crystal's r²SCAN+rVV10 relaxation in VASP, with steps from PET-MAD, 4 runs (2 to 4 atoms): 198 to 322 s each on 8 vCPUs (AMD EPYC).", "a search of the faces with the learned potential PET-MAD, 2 runs (12 atoms): 58 to 78 s each on 16 vCPUs (AMD EPYC).", "a film's r²SCAN+rVV10 relaxation in VASP, with steps from PET-MAD (12 atoms): 350 s on 8 vCPUs (Intel Xeon).", "a film's single points in VASP, in r²SCAN+rVV10, r²SCAN, PBEsol and the LDA, with Bader's charges by critic2 (12 atoms): 365 s on 8 vCPUs (Intel Xeon).", "a film's one-shot HSE06 single point in VASP, after one in r²SCAN+rVV10 (12 atoms): 304 s on 16 vCPUs (AMD EPYC).", "a film's HSE06 single point in VASP, after one in r²SCAN+rVV10 (12 atoms): 1,593 s on 16 vCPUs (Intel Xeon).", "a crystal's single points in VASP, in r²SCAN+rVV10, r²SCAN, PBEsol and the LDA, with Bader's charges by critic2, 2 runs (4 atoms): 226 to 258 s each on 8 vCPUs (AMD EPYC, Intel Xeon).", "a crystal's one-shot HSE06 single point in VASP, after one in r²SCAN+rVV10, 2 runs (4 atoms): 329 to 370 s each on 8 vCPUs (AMD EPYC, Intel Xeon).", "a crystal's HSE06 single point in VASP, after one in r²SCAN+rVV10, 2 runs (4 atoms): 1,824 to 2,383 s each on 32 vCPUs (AMD EPYC).", "a crystal's r²SCAN+rVV10 relaxation in VASP, with steps from PET-MAD (8 atoms): 727 s on 16 vCPUs (AMD EPYC)."]}